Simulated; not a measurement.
{"formula": "Ba3PdSn2O9", "space_group": "P-3m1", "property": "Mössbauer parameters", "of": {"nucleus": "119Sn"}, "method": {"name": "r²SCAN", "program": "dft", "known_error": "In our tests its isomer shifts missed 27 measured ones by 0.12 mm/s on average, and its splittings were typically a quarter off, and too large for tin(II)."}, "notes": ["The parameters are for atoms at rest. Velocities are for the γ ray of 23.87 keV. The splitting has the sign of eQVzz, for the excited level's tabulated quadrupole moment Q of −132 mb (Stone, IAEA, INDC(NDS)-0833, 2021).", "The isomer shift is against CaSnO₃ or SnO₂, from the density at the nucleus by a straight line that is fitted to the measured shifts of 27 sites. How well it ranks similar crystals hasn't been tested.", "Spin–orbit coupling is left out, which can move the gradients at and beside Sn. In our tests it moved some heavy elements' by next to nothing, and Bi's in Bi₂Se₃ by over half.", "The remaining notes are on the crystal's structure and ground state.", "The gap of an oxide of Zn, Cd, In or tetravalent Sn in r²SCAN is often half the real one."], "values": {"sites": {"Sn": {"isomer_shift_mm_per_s": 0.06, "quadrupole_splitting_mm_per_s": -0.01, "Vzz_1e21_V_per_m2": 0.107, "asymmetry": 0, "Vzz_axis": "along c"}}}, "structure": {"cell": {"a": 5.794, "c": 7.095}, "sites": [["Ba", "1a", 0, 0, 0], ["Ba", "2d", "1/3", "2/3", 0.3405], ["Pd", "1b", 0, 0, 0.5], ["Sn", "2d", "1/3", "2/3", 0.8332], ["O", "3e", 0.5, 0, 0], ["O", "6i", 0.1651, 0.8349, 0.6661]], "relaxed_in": "r²SCAN", "starting_structure": "a calculated one from the Alexandria database"}, "ground_state": {"method": "r²SCAN", "program": "dft", "energy_above_hull_meV_per_atom": 57, "magnetic_order": "none"}, "notes_on_the_results": {"notes": ["By Löwdin's projections, Sn's valence shell holds 0.74 s and 1.50 p electrons, of which the p orbital along the axis of Vzz holds 0.50 electrons, and the two across it 0.50 each on average. These counts move charge from anions to cations, so they compare only between sites with like neighbours, and to about 0.03 electron. In our tests an imbalance of under 0.2 electron followed the gradient poorly. In a few test crystals an s electron was worth about +3.6 mm/s of shift, and a p electron −0.4."]}, "run_times": {"this_property": ["r²SCAN single point with electric field gradients (15 atoms, 243 k-points): 16 s on 4 vCPUs (AMD EPYC).", "r²SCAN single point (15 atoms, 243 k-points): 20 s on 4 vCPUs (AMD EPYC).", "Together these used 2.4 vCPU-minutes."]}}